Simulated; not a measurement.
{"series": "Ions by the loss of OAc from M(OAc)2, in the gas", "what_changes": "the central atom, M", "about": "These values are gathered from the members' own records, and the series may have further members that aren't given here. A pair of members is compared in the methods that have both. The methods disagree on it if two put it in opposite orders, each by more than any stated margin, and it's otherwise too close to tell if one is within that margin. Signs are counted likewise. A percentage is null where the mean size is within the margin. Agreement between methods doesn't show that they're right.", "quantities": [{"quantity": "the threshold at 0 K of dissociative attachment, with the electron on what is lost, in eV", "methods_and_checks": ["A threshold is the least energy that an electron has to bring for the parts at rest, with no barrier or resonance calculated, and a negative one means that the step gives out energy. Single points in PySCF, in a triple-zeta basis with diffuse functions (quadruple zeta for CCSD(T)), on ωB97X-D3(BJ) structures, with a shared spin–orbit shift and, unless the value is vertical, zero-point energy. A member may never have been made. Each ion has the lowest form that any start reached. Other isomers weren't searched for, and may lie lower. Thresholds of attachment aren't checked against measurements."], "members": [{"member": "e⁻ + Mg(OAc)2 → Mg(OAc) + OAc⁻", "ωB97M-V": 2.45, "PBE0-D3(BJ)": 2.26, "r²SCAN-D4": 2.3, "B2GP-PLYP-D3(BJ)": 2.37, "CCSD(T)": 2.44}, {"member": "e⁻ + Mo(OAc)2 → Mo(OAc) + OAc⁻", "ωB97M-V": 2.3, "PBE0-D3(BJ)": 2.26, "r²SCAN-D4": 2.23, "B2GP-PLYP-D3(BJ)": 2.37}, {"member": "e⁻ + Mn(OAc)2 → Mn(OAc) + OAc⁻", "ωB97M-V": 1.75, "PBE0-D3(BJ)": 1.59, "r²SCAN-D4": 1.58, "B2GP-PLYP-D3(BJ)": 1.67}, {"member": "e⁻ + Fe(OAc)2 → Fe(OAc) + OAc⁻", "note": "The quartet of Fe(OAc) lies too close to its sextet to be sure of its spin.", "ωB97M-V": 1.85, "PBE0-D3(BJ)": 1.66, "r²SCAN-D4": 1.64, "B2GP-PLYP-D3(BJ)": 1.7}, {"member": "e⁻ + Ru(OAc)2 → Ru(OAc) + OAc⁻", "ωB97M-V": 1.33, "PBE0-D3(BJ)": 1.41, "r²SCAN-D4": 1.61, "B2GP-PLYP-D3(BJ)": 1.33}, {"member": "e⁻ + Co(OAc)2 → Co(OAc) + OAc⁻", "note": "In the reference determinant of B2GP-PLYP-D3(BJ), Co(OAc) is a mixture of spins (⟨S²⟩ is 2.97, against 2.00 for a pure triplet), which makes B2GP-PLYP-D3(BJ) less sure. In B2GP-PLYP-D3(BJ), Co(OAc) slid away from the electronic state that it started in.", "ωB97M-V": 1.65, "PBE0-D3(BJ)": 1.72, "r²SCAN-D4": 1.72, "B2GP-PLYP-D3(BJ)": 2.02}, {"member": "e⁻ + Rh(OAc)2 → Rh(OAc) + OAc⁻", "ωB97M-V": 0.82, "PBE0-D3(BJ)": 0.9, "r²SCAN-D4": 1.15, "B2GP-PLYP-D3(BJ)": 0.8}, {"member": "e⁻ + Ir(OAc)2 → Ir(OAc) + OAc⁻", "note": "The singlet of Ir(OAc) lies too close to its triplet to be sure of its spin.", "ωB97M-V": 1.89, "PBE0-D3(BJ)": 1.95, "r²SCAN-D4": 2.06, "B2GP-PLYP-D3(BJ)": 1.93}, {"member": "e⁻ + Ni(OAc)2 → Ni(OAc) + OAc⁻", "note": "The methods disagree on the spin of Ni(OAc)2: the singlet is lower in r²SCAN-D4, by up to 0.06 eV. The relaxed Ni(OAc)2 is taken as the triplet in every method. ", "ωB97M-V": 0.98, "PBE0-D3(BJ)": 1.07, "r²SCAN-D4": 1.31, "B2GP-PLYP-D3(BJ)": 0.59}, {"member": "e⁻ + Pd(OAc)2 → Pd(OAc) + OAc⁻", "ωB97M-V": 0.16, "PBE0-D3(BJ)": 0.31, "r²SCAN-D4": 0.67, "B2GP-PLYP-D3(BJ)": 0.27}, {"member": "e⁻ + Pt(OAc)2 → Pt(OAc) + OAc⁻", "ωB97M-V": 1.53, "PBE0-D3(BJ)": 1.65, "r²SCAN-D4": 1.87, "B2GP-PLYP-D3(BJ)": 1.64}, {"member": "e⁻ + Cu(OAc)2 → Cu(OAc) + OAc⁻", "ωB97M-V": 0.38, "PBE0-D3(BJ)": 0.58, "r²SCAN-D4": 0.96, "B2GP-PLYP-D3(BJ)": -0.14}, {"member": "e⁻ + Zn(OAc)2 → Zn(OAc) + OAc⁻", "ωB97M-V": 1.29, "PBE0-D3(BJ)": 1.2, "r²SCAN-D4": 1.22, "B2GP-PLYP-D3(BJ)": 1.24}, {"member": "e⁻ + Al(OAc)2 → Al(OAc) + OAc⁻", "ωB97M-V": 0.49, "PBE0-D3(BJ)": 0.79, "r²SCAN-D4": 1.02, "B2GP-PLYP-D3(BJ)": 0.7, "CCSD(T)": 0.67}, {"member": "e⁻ + Ga(OAc)2 → Ga(OAc) + OAc⁻", "ωB97M-V": -0.93, "PBE0-D3(BJ)": -0.81, "r²SCAN-D4": -0.62, "B2GP-PLYP-D3(BJ)": -0.82}, {"member": "e⁻ + In(OAc)2 → In(OAc) + OAc⁻", "ωB97M-V": -1.05, "PBE0-D3(BJ)": -1.03, "r²SCAN-D4": -0.83, "B2GP-PLYP-D3(BJ)": -1.14}, {"member": "e⁻ + Ge(OAc)2 → Ge(OAc) + OAc⁻", "ωB97M-V": 1.02, "PBE0-D3(BJ)": 0.94, "r²SCAN-D4": 0.98, "B2GP-PLYP-D3(BJ)": 1.0}, {"member": "e⁻ + Sn(OAc)2 → Sn(OAc) + OAc⁻", "ωB97M-V": 1.03, "PBE0-D3(BJ)": 0.96, "r²SCAN-D4": 1.03, "B2GP-PLYP-D3(BJ)": 1.02}], "agreement": {"margin": 0.05, "all methods": {"on_each_member's_sign": {"agree": 17, "disagree": 1}, "on_each_pair's_order": {"agree": 129, "disagree": 14, "too_close_to_tell": 10}}, "PBE0-D3(BJ) against ωB97M-V": {"on_each_member's_sign": {"agree": 18, "disagree": 0}, "on_each_pair's_order": {"agree": 142, "disagree": 3, "too_close_to_tell": 8}, "mean_difference": 0.0261, "mean_absolute_difference_as_percent_of_the_mean_size": 9.2, "mean_absolute_difference_in_changes_between_members_as_percent_of_their_mean_size": 14.4}, "r²SCAN-D4 against ωB97M-V": {"on_each_member's_sign": {"agree": 18, "disagree": 0}, "on_each_pair's_order": {"agree": 135, "disagree": 8, "too_close_to_tell": 10}, "mean_difference": 0.164, "mean_absolute_difference_as_percent_of_the_mean_size": 19.1, "mean_absolute_difference_in_changes_between_members_as_percent_of_their_mean_size": 27.1}, "B2GP-PLYP-D3(BJ) against ωB97M-V": {"on_each_member's_sign": {"agree": 17, "disagree": 1}, "on_each_pair's_order": {"agree": 139, "disagree": 6, "too_close_to_tell": 8}, "mean_difference": -0.0217, "mean_absolute_difference_as_percent_of_the_mean_size": 10.6, "mean_absolute_difference_in_changes_between_members_as_percent_of_their_mean_size": 19.7}, "CCSD(T) against ωB97M-V": {"on_each_member's_sign": {"agree": 2, "disagree": 0}, "on_each_pair's_order": {"agree": 1, "disagree": 0}, "mean_difference": 0.085, "mean_absolute_difference_as_percent_of_the_mean_size": 6.5, "mean_absolute_difference_in_changes_between_members_as_percent_of_their_mean_size": 9.7}}}, {"quantity": "the threshold at 0 K of dissociative ionisation, in eV", "methods_and_checks": ["A threshold is the least energy that an electron has to bring for the parts at rest, with no barrier or resonance calculated, and a negative one means that the step gives out energy. Single points in PySCF, in a triple-zeta basis with diffuse functions (quadruple zeta for CCSD(T)), on ωB97X-D3(BJ) structures, with a shared spin–orbit shift and, unless the value is vertical, zero-point energy. A member may never have been made. Each ion has the lowest form that any start reached. Other isomers weren't searched for, and may lie lower. The check that follows covers only the members that are marked as within it. On 16 measured thresholds of dissociative ionisation (of halomethanes, three hydrides and three carbonyls), ωB97M-V is off by a mean of 0.25 eV (2.1%), which passes the limit of 3% that was set beforehand, as do its trends."], "members": [{"member": "e⁻ + Mg(OAc)2 → Mg(OAc)⁺ + OAc + 2 e⁻", "ωB97M-V": 12.3, "PBE0-D3(BJ)": 12.11, "r²SCAN-D4": 11.96, "B2GP-PLYP-D3(BJ)": 12.3, "CCSD(T)": 12.4}, {"member": "e⁻ + Mn(OAc)2 → Mn(OAc)⁺ + OAc + 2 e⁻", "ωB97M-V": 11.92, "PBE0-D3(BJ)": 11.66, "r²SCAN-D4": 11.57, "B2GP-PLYP-D3(BJ)": 11.86}, {"member": "e⁻ + Ru(OAc)2 → Ru(OAc)⁺ + OAc + 2 e⁻", "ωB97M-V": 11.94, "PBE0-D3(BJ)": 11.75, "r²SCAN-D4": 11.7, "B2GP-PLYP-D3(BJ)": 11.91}, {"member": "e⁻ + Co(OAc)2 → Co(OAc)⁺ + OAc + 2 e⁻", "ωB97M-V": 12.18, "PBE0-D3(BJ)": 11.88, "r²SCAN-D4": 11.82, "B2GP-PLYP-D3(BJ)": 12.13}, {"member": "e⁻ + Rh(OAc)2 → Rh(OAc)⁺ + OAc + 2 e⁻", "ωB97M-V": 11.94, "PBE0-D3(BJ)": 11.75, "r²SCAN-D4": 11.72, "B2GP-PLYP-D3(BJ)": 11.89}, {"member": "e⁻ + Ir(OAc)2 → Ir(OAc)⁺ + OAc + 2 e⁻", "ωB97M-V": 12.73, "PBE0-D3(BJ)": 12.54, "r²SCAN-D4": 12.56, "B2GP-PLYP-D3(BJ)": 12.74}, {"member": "e⁻ + Ni(OAc)2 → Ni(OAc)⁺ + OAc + 2 e⁻", "note": "The methods disagree on the spin of Ni(OAc)2: the singlet is lower in r²SCAN-D4, by up to 0.06 eV. The relaxed Ni(OAc)2 is taken as the triplet in every method. ", "ωB97M-V": 12.16, "PBE0-D3(BJ)": 11.9, "r²SCAN-D4": 11.9, "B2GP-PLYP-D3(BJ)": 12.14}, {"member": "e⁻ + Pd(OAc)2 → Pd(OAc)⁺ + OAc + 2 e⁻", "ωB97M-V": 12.01, "PBE0-D3(BJ)": 11.85, "r²SCAN-D4": 11.88, "B2GP-PLYP-D3(BJ)": 11.95}, {"member": "e⁻ + Pt(OAc)2 → Pt(OAc)⁺ + OAc + 2 e⁻", "ωB97M-V": 12.83, "PBE0-D3(BJ)": 12.67, "r²SCAN-D4": 12.69, "B2GP-PLYP-D3(BJ)": 12.82}, {"member": "e⁻ + Cu(OAc)2 → Cu(OAc)⁺ + OAc + 2 e⁻", "ωB97M-V": 12.12, "PBE0-D3(BJ)": 11.89, "r²SCAN-D4": 11.86, "B2GP-PLYP-D3(BJ)": 12.24}, {"member": "e⁻ + Zn(OAc)2 → Zn(OAc)⁺ + OAc + 2 e⁻", "ωB97M-V": 12.46, "PBE0-D3(BJ)": 12.21, "r²SCAN-D4": 12.18, "B2GP-PLYP-D3(BJ)": 12.38}, {"member": "e⁻ + Al(OAc)2 → Al(OAc)⁺ + OAc + 2 e⁻", "ωB97M-V": 11.71, "PBE0-D3(BJ)": 11.6, "r²SCAN-D4": 11.51, "B2GP-PLYP-D3(BJ)": 11.69, "CCSD(T)": 11.87}, {"member": "e⁻ + Ga(OAc)2 → Ga(OAc)⁺ + OAc + 2 e⁻", "ωB97M-V": 11.28, "PBE0-D3(BJ)": 11.05, "r²SCAN-D4": 11.02, "B2GP-PLYP-D3(BJ)": 11.24}, {"member": "e⁻ + In(OAc)2 → In(OAc)⁺ + OAc + 2 e⁻", "ωB97M-V": 10.98, "PBE0-D3(BJ)": 10.67, "r²SCAN-D4": 10.62, "B2GP-PLYP-D3(BJ)": 10.87}, {"member": "e⁻ + Ge(OAc)2 → Ge(OAc)⁺ + OAc + 2 e⁻", "ωB97M-V": 10.94, "PBE0-D3(BJ)": 10.76, "r²SCAN-D4": 10.75, "B2GP-PLYP-D3(BJ)": 10.9}, {"member": "e⁻ + Sn(OAc)2 → Sn(OAc)⁺ + OAc + 2 e⁻", "ωB97M-V": 10.81, "PBE0-D3(BJ)": 10.57, "r²SCAN-D4": 10.57, "B2GP-PLYP-D3(BJ)": 10.73}], "agreement": {"margin": 0.05, "all methods": {"on_each_member's_sign": {"agree": 16, "disagree": 0}, "on_each_pair's_order": {"agree": 108, "disagree": 2, "too_close_to_tell": 10}}, "PBE0-D3(BJ) against ωB97M-V": {"on_each_member's_sign": {"agree": 16, "disagree": 0}, "on_each_pair's_order": {"agree": 110, "disagree": 0, "too_close_to_tell": 10}, "mean_difference": -0.216, "mean_absolute_difference_as_percent_of_the_mean_size": 1.8, "mean_absolute_difference_in_changes_between_members_as_percent_of_their_mean_size": 8.9}, "r²SCAN-D4 against ωB97M-V": {"on_each_member's_sign": {"agree": 16, "disagree": 0}, "on_each_pair's_order": {"agree": 109, "disagree": 1, "too_close_to_tell": 10}, "mean_difference": -0.25, "mean_absolute_difference_as_percent_of_the_mean_size": 2.1, "mean_absolute_difference_in_changes_between_members_as_percent_of_their_mean_size": 12.5}, "B2GP-PLYP-D3(BJ) against ωB97M-V": {"on_each_member's_sign": {"agree": 16, "disagree": 0}, "on_each_pair's_order": {"agree": 112, "disagree": 1, "too_close_to_tell": 7}, "mean_difference": -0.0325, "mean_absolute_difference_as_percent_of_the_mean_size": 0.4, "mean_absolute_difference_in_changes_between_members_as_percent_of_their_mean_size": 7.7}, "CCSD(T) against ωB97M-V": {"on_each_member's_sign": {"agree": 2, "disagree": 0}, "on_each_pair's_order": {"agree": 1, "disagree": 0}, "mean_difference": 0.13, "mean_absolute_difference_as_percent_of_the_mean_size": 1.1, "mean_absolute_difference_in_changes_between_members_as_percent_of_their_mean_size": 10.2}}}, {"quantity": "the threshold at 0 K of dissociative attachment, with the electron on what remains, in eV", "methods_and_checks": ["A threshold is the least energy that an electron has to bring for the parts at rest, with no barrier or resonance calculated, and a negative one means that the step gives out energy. Single points in PySCF, in a triple-zeta basis with diffuse functions (quadruple zeta for CCSD(T)), on ωB97X-D3(BJ) structures, with a shared spin–orbit shift and, unless the value is vertical, zero-point energy. A member may never have been made. Each ion has the lowest form that any start reached. Other isomers weren't searched for, and may lie lower. Thresholds of attachment aren't checked against measurements."], "members": [{"member": "e⁻ + Mg(OAc)2 → Mg(OAc)⁻ + OAc", "ωB97M-V": 4.68, "PBE0-D3(BJ)": 4.39, "r²SCAN-D4": 4.38, "B2GP-PLYP-D3(BJ)": 4.68, "CCSD(T)": 4.73}, {"member": "e⁻ + Mn(OAc)2 → Mn(OAc)⁻ + OAc", "ωB97M-V": 4.07, "PBE0-D3(BJ)": 3.97, "r²SCAN-D4": 3.92, "B2GP-PLYP-D3(BJ)": 4.04}, {"member": "e⁻ + Ru(OAc)2 → Ru(OAc)⁻ + OAc", "ωB97M-V": 3.7, "PBE0-D3(BJ)": 3.44, "r²SCAN-D4": 3.34, "B2GP-PLYP-D3(BJ)": 3.49}, {"member": "e⁻ + Co(OAc)2 → Co(OAc)⁻ (rearranged) + OAc", "note": "Co(OAc)⁻ has 1 stretched or broken Co–O bond (3.17 Å). So this value isn't comparable with an intact ion's.", "ωB97M-V": 3.8, "PBE0-D3(BJ)": 3.54, "r²SCAN-D4": 3.36, "B2GP-PLYP-D3(BJ)": 3.78}, {"member": "e⁻ + Rh(OAc)2 → Rh(OAc)⁻ + OAc", "note": "The doublet of Rh(OAc)⁻ lies too close to its quartet to be sure of its spin.", "ωB97M-V": 3.24, "PBE0-D3(BJ)": 2.94, "r²SCAN-D4": 2.95, "B2GP-PLYP-D3(BJ)": 2.99}, {"member": "e⁻ + Ir(OAc)2 → Ir(OAc)⁻ (rearranged) + OAc", "note": "Ir(OAc)⁻ has 1 stretched or broken Ir–O bond (4.08 Å). So this value isn't comparable with an intact ion's. The methods disagree on the spin of Ir(OAc)⁻: the quartet is lower in r²SCAN-D4 and B2GP-PLYP-D3(BJ), by up to 0.03 eV. The relaxed Ir(OAc)⁻ is taken as the doublet in every method. In the reference determinant of B2GP-PLYP-D3(BJ), Ir(OAc)⁻ is a mixture of spins (⟨S²⟩ is 1.17, against 0.75 for a pure doublet), which makes B2GP-PLYP-D3(BJ) less sure.", "ωB97M-V": 3.37, "PBE0-D3(BJ)": 3.13, "r²SCAN-D4": 3.04, "B2GP-PLYP-D3(BJ)": 3.25}, {"member": "e⁻ + Ni(OAc)2 → Ni(OAc)⁻ + OAc", "note": "The methods disagree on the spin of Ni(OAc)2: the singlet is lower in r²SCAN-D4, by up to 0.06 eV. The relaxed Ni(OAc)2 is taken as the triplet in every method. Its own record has more doubts.", "ωB97M-V": 3.52, "PBE0-D3(BJ)": 3.24, "r²SCAN-D4": 3.24, "B2GP-PLYP-D3(BJ)": 2.97}, {"member": "e⁻ + Pd(OAc)2 → Pd(OAc)⁻ (rearranged) + OAc", "note": "Pd(OAc)⁻ has 1 stretched or broken Pd–O bond (4.23 Å). So this value isn't comparable with an intact ion's.", "ωB97M-V": 2.04, "PBE0-D3(BJ)": 2.02, "r²SCAN-D4": 2.26, "B2GP-PLYP-D3(BJ)": 1.88}, {"member": "e⁻ + Pt(OAc)2 → Pt(OAc)⁻ (rearranged) + OAc", "note": "Pt(OAc)⁻ has 1 stretched or broken Pt–O bond (4.05 Å). So this value isn't comparable with an intact ion's.", "ωB97M-V": 2.82, "PBE0-D3(BJ)": 2.59, "r²SCAN-D4": 2.56, "B2GP-PLYP-D3(BJ)": 2.51}, {"member": "e⁻ + Cu(OAc)2 → Cu(OAc)⁻ (rearranged) + OAc", "note": "Cu(OAc)⁻ has 1 stretched or broken Cu–O bond (4.08 Å). So this value isn't comparable with an intact ion's.", "ωB97M-V": 2.59, "PBE0-D3(BJ)": 2.42, "r²SCAN-D4": 2.46, "B2GP-PLYP-D3(BJ)": 1.91}, {"member": "e⁻ + Zn(OAc)2 → Zn(OAc)⁻ (rearranged) + OAc", "note": "Zn(OAc)⁻ has 1 stretched or broken Zn–O bond (3.13 Å). So this value isn't comparable with an intact ion's.", "ωB97M-V": 2.71, "PBE0-D3(BJ)": 2.48, "r²SCAN-D4": 2.41, "B2GP-PLYP-D3(BJ)": 2.62}, {"member": "e⁻ + Ga(OAc)2 → Ga(OAc)⁻ + OAc", "ωB97M-V": 2.35, "PBE0-D3(BJ)": 2.12, "r²SCAN-D4": 2.1, "B2GP-PLYP-D3(BJ)": 2.36}, {"member": "e⁻ + In(OAc)2 → In(OAc)⁻ + OAc", "ωB97M-V": 1.99, "PBE0-D3(BJ)": 1.7, "r²SCAN-D4": 1.69, "B2GP-PLYP-D3(BJ)": 1.83}, {"member": "e⁻ + Ge(OAc)2 → Ge(OAc)⁻ (rearranged) + OAc", "note": "Ge(OAc)⁻ has 1 stretched or broken Ge–O bond (4.10 Å). So this value isn't comparable with an intact ion's.", "ωB97M-V": 3.58, "PBE0-D3(BJ)": 3.18, "r²SCAN-D4": 3.04, "B2GP-PLYP-D3(BJ)": 3.45}, {"member": "e⁻ + Sn(OAc)2 → Sn(OAc)⁻ (rearranged) + OAc", "note": "Sn(OAc)⁻ has 1 stretched or broken Sn–O bond (3.32 Å). So this value isn't comparable with an intact ion's.", "ωB97M-V": 3.5, "PBE0-D3(BJ)": 3.12, "r²SCAN-D4": 3.03, "B2GP-PLYP-D3(BJ)": 3.39}], "agreement": {"margin": 0.05, "all methods": {"on_each_member's_sign": {"agree": 15, "disagree": 0}, "on_each_pair's_order": {"agree": 90, "disagree": 6, "too_close_to_tell": 9}}, "PBE0-D3(BJ) against ωB97M-V": {"on_each_member's_sign": {"agree": 15, "disagree": 0}, "on_each_pair's_order": {"agree": 100, "disagree": 1, "too_close_to_tell": 4}, "mean_difference": -0.245, "mean_absolute_difference_as_percent_of_the_mean_size": 7.7, "mean_absolute_difference_in_changes_between_members_as_percent_of_their_mean_size": 11.8}, "r²SCAN-D4 against ωB97M-V": {"on_each_member's_sign": {"agree": 15, "disagree": 0}, "on_each_pair's_order": {"agree": 96, "disagree": 2, "too_close_to_tell": 7}, "mean_difference": -0.279, "mean_absolute_difference_as_percent_of_the_mean_size": 9.6, "mean_absolute_difference_in_changes_between_members_as_percent_of_their_mean_size": 20.2}, "B2GP-PLYP-D3(BJ) against ωB97M-V": {"on_each_member's_sign": {"agree": 15, "disagree": 0}, "on_each_pair's_order": {"agree": 97, "disagree": 3, "too_close_to_tell": 5}, "mean_difference": -0.187, "mean_absolute_difference_as_percent_of_the_mean_size": 5.9, "mean_absolute_difference_in_changes_between_members_as_percent_of_their_mean_size": 23.3}}}]}